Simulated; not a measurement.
{"formula": "C27H24FeN2", "space_group": "P1", "property": "spin–orbit splittings at the band edges", "method": {"name": "r²SCAN with spin–orbit coupling", "program": "dft", "known_error": "In our tests on 11 semiconductors with no atom heavier than tellurium, r²SCAN's split-off energies were typically 5% under the measured ones (in Carrier and Wei, arXiv:cond-mat/0403409), while its gaps are usually too narrow, and its spin splittings have had only one test against measurement (Sakano et al., arXiv:1205.3005)."}, "notes": ["The bands, and so the gap, were made self-consistent with spin–orbit coupling, with no atom moved.", "Coordinates of k are in the reciprocal axes of the conventional cell.", "The remaining notes are on the crystal's structure and ground state.", "In a crystal of molecules, the gap in r²SCAN+rVV10 was typically 35 to 45% narrower than by G₀W₀ in our tests."], "values": {"r²SCAN_gap_without_the_coupling_eV": 2.27, "r²SCAN_gap_with_the_coupling_eV": 2.26, "valence_top_at": "Γ", "conduction_bottom_at": "zone-boundary point k = (0.5, 0.5, −0.5)", "valence_spin_splitting_meV": 0, "valence_spin_splitting_coefficient_α_eV_Å": "under 0.05", "conduction_spin_splitting_meV": 0, "conduction_spin_splitting_coefficient_α_eV_Å": "under 0.05"}, "structure": {"cell": {"a": 7.163, "b": 8.638, "c": 9.72, "alpha": 115.19, "beta": 112.27, "gamma": 91.06}, "sites": [["N", "1a", 0.0134, 0.0025, 0.0048], ["N", "1a", 0.4555, 0.7416, 0.9306], ["H", "1a", 0.0048, 0.6631, 0.2765], ["H", "1a", 0.0451, 0.2564, 0.6192], ["H", "1a", 0.1423, 0.9981, 0.2312], ["H", "1a", 0.0866, 0.3698, 0.1671], ["H", "1a", 0.1381, 0.2186, 0.8984], ["H", "1a", 0.1423, 0.6353, 0.7813], ["H", "1a", 0.2261, 0.8342, 0.7901], ["H", "1a", 0.3113, 0.5841, 0.9898], ["H", "1a", 0.2867, 0.6371, 0.6687], ["H", "1a", 0.2869, 0.9294, 0.4661], ["H", "1a", 0.3381, 0.1877, 0.1459], ["H", "1a", 0.3518, 0.2502, 0.5089], ["H", "1a", 0.3713, 0.1579, 0.7481], ["H", "1a", 0.398, 0.8066, 0.1453], ["H", "1a", 0.5128, 0.8516, 0.7292], ["H", "1a", 0.5758, 0.6673, 0.1211], ["H", "1a", 0.7038, 0.1597, 0.2202], ["H", "1a", 0.6956, 0.4907, 0.638], ["H", "1a", 0.7242, 0.3431, 0.022], ["H", "1a", 0.6882, 0.0262, 0.3783], ["H", "1a", 0.8284, 0.8519, 0.2059], ["H", "1a", 0.9097, 0.7156, 0.527], ["H", "1a", 0.927, 0.5493, 0.9549], ["H", "1a", 0.9866, 0.4231, 0.4129], ["Fe", "1a", 0.7294, 0.2065, 0.7067], ["C", "1a", 0.0085, 0.1421, 0.7778], ["C", "1a", 0.1641, 0.6503, 0.3107], ["C", "1a", 0.2084, 0.4873, 0.2501], ["C", "1a", 0.2687, 0.7111, 0.7848], ["C", "1a", 0.3239, 0.8014, 0.4182], ["C", "1a", 0.4157, 0.4688, 0.2946], ["C", "1a", 0.4351, 0.6996, 0.054], ["C", "1a", 0.4645, 0.3022, 0.2303], ["C", "1a", 0.4725, 0.3037, 0.6354], ["C", "1a", 0.4826, 0.2553, 0.7613], ["C", "1a", 0.5285, 0.7901, 0.4656], ["C", "1a", 0.5787, 0.6218, 0.4039], ["C", "1a", 0.6362, 0.8295, 0.959], ["C", "1a", 0.6488, 0.8775, 0.8409], ["C", "1a", 0.6667, 0.287, 0.2723], ["C", "1a", 0.6548, 0.4317, 0.7036], ["C", "1a", 0.6706, 0.3541, 0.9071], ["C", "1a", 0.7001, 0.9457, 0.5706], ["C", "1a", 0.7772, 0.4624, 0.8712], ["C", "1a", 0.7851, 0.6006, 0.4449], ["C", "1a", 0.7703, 0.041, 0.5033], ["C", "1a", 0.8217, 0.8779, 0.105], ["C", "1a", 0.8276, 0.4369, 0.3811], ["C", "1a", 0.8364, 0.9599, 0.8668], ["C", "1a", 0.8494, 0.0092, 0.743], ["C", "1a", 0.9592, 0.1616, 0.6304], ["C", "1a", 0.9992, 0.9616, 0.1191]], "relaxed_in": "r²SCAN+rVV10", "starting_structure": "a measured one from the Crystallography Open Database"}, "ground_state": {"method": "r²SCAN+rVV10", "program": "dft", "energy_above_hull_meV_per_atom": 173, "magnetic_order": "none"}, "notes_on_the_results": {"notes": ["Without the coupling, neither edge is a threefold level that lies clear of the other bands, so no split-off energy is given.", "Spins at the valence edge: the band's two branches lie within 1 meV of each other. Near Γ they have no splitting that is linear in k, or one with a coefficient under 0.05 eV Å. The fit gives about 0.013, which is too small to be resolved here.", "Spins at the conduction edge: the band's two branches lie within 1 meV of each other. Near the zone-boundary point k = (0.5, 0.5, −0.5) they have no splitting that is linear in k, or one with a coefficient under 0.05 eV Å."]}, "run_times": {"this_property": ["r²SCAN single point, 2 runs (54 atoms): 12 s (24 k-points) and 31 s (96 k-points) on 16 vCPUs (AMD EPYC).", "r²SCAN single point with band energies, 2 runs (54 atoms, 24 k-points): 28 s (bands at 52 k-points) and 40 s (bands at 106 k-points) on 16 vCPUs (AMD EPYC).", "r²SCAN+SOC single point with band energies (54 atoms, 24 k-points, with a search for the band edges over many further k-points): 2.2 min on 16 vCPUs (AMD EPYC).", "Together these used 65 vCPU-minutes."]}}